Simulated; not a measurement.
{"what": "The passage of one S atom through graphene with no defect.", "series": ["Non-metal atoms through graphene with no defect (the atom changes)", "S atoms through openings in graphene (the opening changes)", "S atoms through sheets with no defect (the sheet changes)"], "method": "Plane-wave PAW DFT in VASP 6.6.1, with Gaussian smearing of 0.05 eV, and a correction of the energy for the cell's dipole. Structures, and every value that names no other method, are from r²SCAN+rVV10 on a shifted 2×2 k-mesh, at its own lattice constant. Structures, paths and vibrations are on quicker settings (450 eV, coarser grids and softer datasets), and the values under energies are single points at 500 eV. At each minimum and top the next lower total moment was tried too. So was the next higher, if the free guest and the empty sheet have that much, if moments were opposed, or if the gap for turning a spin was under 1.2 eV. Where a low-lying state had two or more unpaired electrons on separate atoms, one start with those opposed was tried as well. The values of HSE06+D3(BJ), rev-vdW-DF2, RPBE+D3(0) are single points at those structures, from r²SCAN+rVV10's lowest spin state and any of another total within 0.4 eV, and not their own minima or saddles. D3 is added by the library dftd3, with no three-body term. Each value under energies includes the change that r²SCAN+rVV10 gave on a shifted 4×4 k-mesh. The periodic cell is neutral, with one guest, and the sheet free-standing, with no substrate or field. Spin is collinear, with no spin–orbit coupling. Energies are static, with no zero-point or thermal terms, except where they say so.", "search": "The learned potential PET-MAD-S 1.6 proposed the structures: it dropped the atom on up to ten spots of each face (or of one, where they're alike) and put it at 16 random places in the sheet, all within 2.3 Å of the cell's middle, and relaxed 2 ways through, of which 1 had its minima relaxed in DFT. The minima and tops given here were then relaxed in r²SCAN+rVV10, with every atom free and the cell fixed, by our own optimiser. A hop's images were roughly relaxed across it, each with a spring to its proposed place, and its saddle was then converged with no spring. A saddle's order was tested only in the guest's own vibrations. The atom was also dropped on any of the usual sites that those lacked in r²SCAN+rVV10 itself, and straight over the potential's best landing if that lay within the sheet and no other drop had reached it. The path is the lowest over all those hops, which may be joined through copies by symmetry. Hops that looked far lower than the highest weren't climbed. No path was tried on which the atom stays behind in place of one of the sheet's, or carries one away, so a lower route may exist.", "lab_check": "This kind missed its only measured barrier: r²SCAN+rVV10 gives 4.2 eV for H through flat graphene, four times the 1.0 eV that one lab infers for it (Sun et al., arXiv:1912.09220), perhaps of another process. H's binding to graphene is within 3% of a value inferred from its lifetime on graphite, and Si's bond in graphene's vacancy within 4% of its imaged length. Six of seven observed sites or moments are right. The exception is H on h-BN, which is seen on B in a thin film, and here rests unbonded. Nothing is checked for the chalcogenides, or for a barrier at a defect.", "known_errors": "The search can miss a lower path or minimum. Two random cases that were searched again, harder and from another seed, gave the same within 1 meV, which is too few to say how often. The cell's size is still untested for atoms. The other functionals are at the main one's lattice constant, so part of their spread is strain. In graphene and h-BN, RPBE gains about 0.8 eV for each Å by which the sheet's bonds lengthen in all, which can be most of a low barrier, and rev-vdW-DF2 a third of that. ", "definitions": "A minimum counts if the guest has pulled none of the sheet's atoms from its place, or else only where no other was found. A landing is the lowest such one that an atom dropped from that side relaxed into, which can lie within the sheet, or any lower one on the paths at over 0.5 Å from the middle on that side, if the way from there has the same top. A barrier is the path's top over that landing, so it leaves out the energy to get away again afterwards. The binding energy is the free atom's and the empty sheet's, less that of the deepest minimum that counts, which needn't lie on the path. A height is over the sheet's middle plane, as that lies about the atom. ", "empty_sheet": {"cell": "C72", "lattice_constant_A": 2.456, "faces_are_alike": true, "widest_straight_channel_radius_to_the_nuclei_A": 1.42, "buckling_A": 0.02, "cell_moment_muB": 0}, "free_atom_moment_muB": {"r²SCAN+rVV10": 2.0, "HSE06+D3(BJ)": 2.0, "rev-vdW-DF2": 2.0, "RPBE+D3(0)": 2.0}, "outcome": "In r²SCAN+rVV10 the top lies 9.0 eV over the free atom, so a landed atom leaves the sheet more easily than it passes, unless leaving has as high a barrier, which wasn't calculated.", "energies": {"barrier_from_above_eV": {"r²SCAN+rVV10": 9.58, "HSE06+D3(BJ)": 9.85, "rev-vdW-DF2": 9.2, "RPBE+D3(0)": 8.9}, "binding_energy_eV": {"r²SCAN+rVV10": 0.57, "HSE06+D3(BJ)": 0.53, "rev-vdW-DF2": 0.84, "RPBE+D3(0)": 0.61}, "top_over_the_free_atom_eV": {"r²SCAN+rVV10": 9.02, "HSE06+D3(BJ)": 9.32, "rev-vdW-DF2": 8.36, "RPBE+D3(0)": 8.29}}, "agreement": {"barrier_from_above": "The 4 functionals span 0.95 eV (10% of r²SCAN+rVV10's value), and agree on the sign.", "binding_energy": "The 4 functionals span 0.31 eV (54% of r²SCAN+rVV10's value), and agree on the sign.", "top_over_the_free_atom": "The 4 functionals span 1.03 eV (11% of r²SCAN+rVV10's value), and agree on the sign."}, "the_guest's_vibrations_per_cm": {"about": "Harmonic, and negative where imaginary. The sheet is held still, so the top's lowest, which is taken as the one along the path, can be real. Those under about 100, or 200 for H, are within the noise.", "at_the_landing_from_above": [203, 208, 361], "at_the_top": [-83, 516, 676]}, "what_zero_point_energy_would_add_to_the_barrier_eV": 0.03, "rates": {"about": "Passages a second of an atom at the upper landing, by harmonic transition-state theory with no tunnelling: the prefactor times exp(−barrier/kT). The prefactor has only the guest's own vibrations and zero-point energy, with the sheet held still and soft or imaginary modes taken as at least 50 cm⁻¹, so it's rough, by a factor of ten or more. It leaves out getting away on the far side, and the atom's leaving, pairing or etching the sheet by easier ways.", "at_25_C": {"log10_of_the_prefactor_per_s": 11.9, "log10_of_the_rate_per_s": {"r²SCAN+rVV10": -150.0, "HSE06+D3(BJ)": -154.6, "rev-vdW-DF2": -143.6, "RPBE+D3(0)": -138.5}, "spread_in_decades": 16.1}, "at_400_C": {"log10_of_the_prefactor_per_s": 12.1, "log10_of_the_rate_per_s": {"r²SCAN+rVV10": -59.6, "HSE06+D3(BJ)": -61.7, "rev-vdW-DF2": -56.8, "RPBE+D3(0)": -54.6}, "spread_in_decades": 7.1}}, "landing_from_above": {"height_A": 1.98, "nearest_neighbours_A": {"C": [1.9, 1.9]}, "moment_in_the_guest's_paw_sphere_muB": 0.0, "guest_bader_charge_e": -0.11, "largest_move_of_a_sheet_atom_A": 0.49, "cell_moment_muB": 0}, "top_of_the_path": {"height_A": -0.14, "nearest_neighbours_A": {"C": [1.73, 1.73, 1.75, 1.75]}, "moment_in_the_guest's_paw_sphere_muB": 0.0, "guest_bader_charge_e": 0.7, "largest_move_of_a_sheet_atom_A": 1.7, "sheet_bonds_opened": ["C–C from 1.42 to 2.70 Å", "C–C from 1.42 to 2.70 Å"], "cell_moment_muB": 0, "energy_of_deforming_the_sheet_alone_eV": 13.69}, "path": {"about": "From above to below, in r²SCAN+rVV10 on the quicker settings and the coarser mesh. Energies count from the landing from above, and the images' include the smearing's entropy. Images are only roughly relaxed, on springs, and can lie a few per cent over a saddle. Of two humps in a hop that mirror each other only one was climbed.", "steps": [{"minimum_eV": 0.0, "height_A": 1.98, "nearest_neighbours_A": {"C": [1.9, 1.9]}}, {"hop": "climbed", "top_eV": 8.47, "images_height_A": [1.98, 1.97, 1.83, 1.63, 1.47, 1.37, 1.26, 1.07], "images_eV": [0.0, 0.15, 1.1, 2.77, 5.76, 8.47, 8.01, 7.5], "images_cell_moment_muB": [0.0, 0.0, 0.0, 0.0, 0.0, 2.0, 0.0, 0.0], "its_top_is_a_crossing_of_the_states_of_muB": [0, 2]}, {"minimum_eV": 7.5, "height_A": 1.07, "nearest_neighbours_A": {"C": [1.73, 1.73, 1.88, 1.88]}}, {"hop": "climbed", "top_eV": 9.49, "images_height_A": [1.07, 0.65, -0.14, -0.57, -1.05, -1.16, -1.52, -1.82, -1.92, -1.98], "images_eV": [7.5, 8.11, 9.49, 8.67, 8.04, 7.47, 4.37, 1.31, 0.25, 0.0], "images_cell_moment_muB": [0.0, 0.0, 0.0, 2.0, 2.0, 0.0, 0.0, 0.0, 0.0, 0.0]}, {"minimum_eV": 0.0, "height_A": -1.98, "nearest_neighbours_A": {"C": [1.9, 1.9]}}]}, "structures": {"about": "Cartesian positions in Å, from r²SCAN+rVV10, of the guest and then of 24 of the sheet's atoms about its way.", "cell": [[14.737, 0.0, 0.0], [-7.368, 12.762, 0.0], [0.0, 0.0, 14.0]], "empty": ["C 0.00 1.42 0.00", "C 1.23 0.71 0.01", "C -1.23 3.55 0.00", "C 0.00 2.84 0.00", "C 2.46 -2.84 0.00", "C 1.23 -0.71 0.01", "C 2.46 -1.42 0.01", "C 2.46 1.42 0.01", "C 3.68 0.71 0.01", "C 1.23 3.55 0.00", "C 2.46 2.84 0.01", "C 3.68 -0.71 0.01", "C -3.68 0.71 0.00", "C -2.46 -2.84 0.00", "C -1.23 -3.55 0.00", "C -3.68 -0.71 0.00", "C -2.46 -1.42 0.00", "C -2.46 1.42 0.00", "C -1.23 0.71 0.00", "C -2.46 2.84 -0.01", "C 0.00 -2.84 0.01", "C 1.23 -3.55 0.00", "C -1.23 -0.71 0.00", "C 0.00 -1.42 0.01"], "landing_from_above": ["S -0.61 -1.06 2.24", "C -0.01 1.42 0.10", "C 1.24 0.70 0.10", "C -1.23 3.55 -0.03", "C 0.00 2.84 -0.01", "C 2.46 -2.84 0.08", "C 1.26 -0.69 0.19", "C 2.46 -1.41 0.09", "C 2.46 1.42 0.00", "C 3.69 0.71 -0.02", "C 1.23 3.55 -0.05", "C 2.46 2.84 -0.05", "C 3.69 -0.71 0.00", "C -3.69 0.71 0.08", "C -2.46 -2.83 0.10", "C -1.22 -3.55 0.10", "C -3.69 -0.72 0.09", "C -2.49 -1.43 0.19", "C -2.45 1.43 0.09", "C -1.23 0.74 0.19", "C -2.46 2.84 0.00", "C 0.00 -2.87 0.20", "C 1.23 -3.55 0.09", "C -1.26 -0.69 0.49", "C 0.03 -1.44 0.49"], "top_of_the_path": ["S -0.37 -0.65 0.34", "C 0.08 1.58 -0.63", "C 1.33 0.86 -0.63", "C -1.21 3.60 -0.47", "C 0.04 2.97 -0.71", "C 2.35 -2.76 0.29", "C 1.26 -0.44 -0.18", "C 2.38 -1.32 0.00", "C 2.55 1.51 -0.71", "C 3.72 0.75 -0.47", "C 1.27 3.65 -0.76", "C 2.52 2.93 -0.76", "C 3.65 -0.66 -0.20", "C -3.57 0.66 0.29", "C -2.58 -3.02 0.89", "C -1.32 -3.74 0.89", "C -3.68 -0.77 0.58", "C -2.63 -1.62 1.12", "C -2.33 1.40 0.00", "C -1.01 0.87 -0.18", "C -2.39 2.83 -0.20", "C -0.09 -3.09 1.12", "C 1.17 -3.57 0.58", "C -1.45 -1.07 1.65", "C -0.20 -1.79 1.65"]}, "run_times": ["r²SCAN+rVV10 relaxations of the perfect sheet's unit in VASP, at eight lattice constants (2 atoms): 292 s on 8 vCPUs (AMD EPYC).", "r²SCAN+rVV10 relaxation in VASP, with any trials of other spin states, 7 runs (72 to 73 atoms): 331 to 8,668 s each on 16 vCPUs (AMD EPYC, Intel Xeon).", "a search for resting places and paths, by the learned potential PET-MAD-S 1.6 (73 atoms): 1,049 s on 8 vCPUs (AMD EPYC).", "r²SCAN+rVV10 relaxation of one image across its path, in VASP, 19 runs (73 atoms): 906 to 5,383 s each on 16 vCPUs (AMD EPYC, Intel Xeon).", "r²SCAN+rVV10 search for a saddle in VASP, which didn't settle (73 atoms): 9,397 s on 16 vCPUs (AMD EPYC).", "r²SCAN+rVV10 search for the lowest crossing of two spin states, in VASP, 2 runs (73 atoms): 8,135 to 18,247 s each on 16 vCPUs (AMD EPYC).", "r²SCAN+rVV10 search for a saddle in VASP, with the guest's vibrations and any trials of other spin states there (73 atoms): 3,340 s on 16 vCPUs (AMD EPYC).", "single points in VASP, with any trials of other spin states, by r²SCAN+rVV10, rev-vdW-DF2, RPBE+D3(0), 3 runs (72 to 73 atoms): 2,871 to 4,498 s each on 16 vCPUs (AMD EPYC, Intel Xeon).", "single points in VASP, with any trials of other spin states, by r²SCAN+rVV10, HSE06+D3(BJ), 3 runs (72 to 73 atoms): 2,019 to 2,359 s each on 32 vCPUs (AMD EPYC, Intel Xeon).", "single points in VASP, with any trials of other spin states, by r²SCAN+rVV10 (72 atoms): 6,802 s on 16 vCPUs (AMD EPYC).", "the guest's vibrations by finite differences, in r²SCAN+rVV10, in VASP (73 atoms): 947 s on 16 vCPUs (AMD EPYC).", "single points in VASP, with any trials of other spin states, by r²SCAN+rVV10, rev-vdW-DF2, RPBE+D3(0) (1 atoms): 603 s on 8 vCPUs (AMD EPYC).", "single points in VASP, with any trials of other spin states, by r²SCAN+rVV10, HSE06+D3(BJ) (1 atoms): 312 s on 8 vCPUs (AMD EPYC).", "single points in VASP, with any trials of other spin states, by r²SCAN+rVV10 (1 atoms): 139 s on 8 vCPUs (AMD EPYC)."]}